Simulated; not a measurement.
{"formula": "BaRuSb2", "space_group": "Cmcm", "property": "orbital make-up of the electronic states", "method": {"name": "r²SCAN+rVV10, with Löwdin's projections of the states", "program": "our DFT code", "known_error": "In our tests on 61 crystals, our DFT code and VASP agreed within 0.05 eV on a centre and 1 point on a share nine times in ten, but another choice of orbitals often changes a share by 10 to 60% of itself, and typically moves a centre by 0.1 eV, or by 0.3 for an early metal's d and 0.7 for a metal's p."}, "notes": ["Our DFT code projects the states on free atoms' orbitals, made orthogonal by Löwdin's method, and our own script averages over energy, so counts and shares are approximate.", "A shell's centre is the mean energy of the middle 80% of its filled states, over all its element's atoms, and its marks are the means around their 10% and 90% points. Its count includes its share of the bonds, so a formally empty shell has one too.", "Energies are from the Fermi level, and states are counted down to −12 eV, or −17 for Ba 5p, Sb 5s and Sb 5p. A shell may have gaps between its marks, so its centre is a mean and needn't be a level. Weight in a distant band can pull a mark far out, and the centre too.", "Densities of states are of both spins, and are converged to about 5%, except beside narrow peaks and in dips. Those at the Fermi level are averaged over about 0.1 eV, so beside a steep edge they take in its tail.", "The rest of the states lies in shells that aren't named, such as most elements' outer s, or in no orbital, as between the atoms. Most metals' empty p shells aren't projected on, so their neighbours' counts and shares take in part of that weight.", "The empty d shell of Ba is projected on for the shares, and not for the counts.", "The d shell of Ba is wide enough to take in part of the neighbours' states, so its weight at the Fermi level can be too high.", "These states are calculated without spin–orbit coupling, which would split Ba 5p and Sb 5p."], "values": {"filled_shells": {"Ba 5p": {"electrons_per_atom": 6.0, "centre_eV": -13.43, "lower_mark_eV": -13.6, "upper_mark_eV": -12.6}, "Ru 4d": {"electrons_per_atom": 7.7, "centre_eV": -1.87, "lower_mark_eV": -4.1, "upper_mark_eV": -0.5}, "Sb 5s": {"electrons_per_atom": 1.7, "centre_eV": -9.46, "lower_mark_eV": -10.8, "upper_mark_eV": -5.8}, "Sb 5p": {"electrons_per_atom": 3.7, "centre_eV": -2.91, "lower_mark_eV": -5.7, "upper_mark_eV": -0.7}}, "states_at_the_fermi_level_per_eV_per_atom": 0.58, "mean_states_per_eV_per_atom_in_ranges_from_the_fermi_level": {"−1.5 to 0 eV": 0.94, "−0.3 to 0 eV": 0.72, "0 to 0.3 eV": 0.49, "0 to 1.5 eV": 0.43}, "shares_at_the_fermi_level_percent": {"Ru 4d": 44, "Sb 5p": 32, "Ba 5d": 16, "Sb 5s": 4, "the rest": 6}, "states_at_the_fermi_level_per_eV_per_atom_of_its_element": {"Ba 5d": 0.36, "Ru 4d": 1.01, "Sb 5s": 0.041, "Sb 5p": 0.36}}, "structure": {"cell": {"a": 4.818, "b": 18.463, "c": 4.872}, "sites": [["Ba", "4c", 0, 0.1061, 0.25], ["Ru", "4c", 0, 0.3124, 0.25], ["Sb", "4c", 0, 0.45, 0.25], ["Sb", "4c", 0, 0.7486, 0.25]], "relaxed_in": "r²SCAN+rVV10", "starting_structure": "a calculated one from the Alexandria database"}, "ground_state": {"method": "r²SCAN+rVV10", "program": "our DFT code", "energy_above_hull_meV_per_atom": 86, "magnetic_order": "none"}, "notes_on_the_results": {"notes": ["Within 1.5 eV of the Fermi level the density of states, per eV and atom and averaged over about 0.1 eV, is highest (1.23) at −0.85 eV. It stays above half of that from −2.58 to −0.03 eV, which reaches beyond those 1.5 eV. Within 1.5 eV of the Fermi level it is lowest (0.34) at +1.30 eV."]}, "run_times": {"this_property": ["Our DFT code, r²SCAN+rVV10 single point with density of states, 2 runs (8 atoms, 448 k-points, 14×14×14 k-mesh for the density of states): 52 to 73 s each on 16 vCPUs (Intel Xeon).", "Of these, the runs added for the analysis of the shells (methods run: r²SCAN+rVV10) used 14 vCPU-minutes.", "Of these, the runs added for the analysis of the Fermi level (methods run: r²SCAN+rVV10) used 19 vCPU-minutes.", "A calculation may also rest on runs that weren't added for it."]}}